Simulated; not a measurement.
{"formula": "Ni15PtZn4", "space_group": "P4/mmm", "property": "Bader charges", "method": {"name": "r²SCAN, with Bader's analysis of the density", "program": "our DFT code", "known_error": "In our tests on over 100 crystals, our DFT code's and VASP's mean charges of an element differed by 0.01 e in the median, and by about 0.3 e at most, in perchlorates, where our DFT code's match a calculation with all the electrons."}, "notes": ["Sites are numbered by element in the order of the structure's list, and are given only where an element's atoms differ by 0.05 e or more.", "A Bader charge is not an oxidation state: in a salt it's usually smaller, and in an alloy it also counts how the atoms share the space.", "Our own script averages the atoms' charges, and gives any maximum of the density on a bond between two like atoms of a non-metal or metalloid to those atoms.", "Electrons between the atoms, as in an electride, count as an atom's unless the density has a maximum there.", "The values leave out spin–orbit coupling.", "The remaining notes are on the crystal's structure and ground state.", "r²SCAN can give a metal moments that are too large, or that the real one lacks, and can choose the wrong order."], "structure": {"cell": {"a": 3.564, "c": 17.606}, "sites": [["Ni", "1a", 0, 0, 0], ["Ni", "2e", 0, 0.5, 0.5], ["Ni", "2g", 0, 0, 0.2028], ["Ni", "2g", 0, 0, 0.401], ["Ni", "4i", 0, 0.5, 0.1034], ["Ni", "4i", 0, 0.5, 0.3021], ["Pt", "1c", 0.5, 0.5, 0], ["Zn", "2h", 0.5, 0.5, 0.2039], ["Zn", "2h", 0.5, 0.5, 0.4011]], "relaxed_in": "r²SCAN", "starting_structure": "a calculated one from the Alexandria database"}, "values": {"mean_charges_e": {"Ni": -0.04, "Pt": -0.64, "Zn": 0.31}, "charges_of_unlike_sites_e": {"Ni1": 0.21, "Ni2": -0.11, "Ni3": -0.09, "Ni4": -0.1, "Ni5": 0.06, "Ni6": -0.11}, "mean_basin_volumes_Å3": {"Ni": 11.0, "Pt": 16.2, "Zn": 10.5}}, "ground_state": {"method": "r²SCAN", "program": "our DFT code", "energy_above_hull_meV_per_atom": 41, "magnetic_order": "ferromagnetic"}, "run_times": {"this_property": ["Our DFT code, r²SCAN single point with Bader charges (20 atoms, 1,014 k-points, spin-polarised): 3.9 min on 16 vCPUs (Intel Xeon)."]}}